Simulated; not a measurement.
{"formula": "Ni2RhP", "space_group": "Cmcm", "property": "orbital make-up of the electronic states", "method": {"name": "r²SCAN, with Löwdin's projections of the states", "program": "our DFT code", "known_error": "In our tests on 61 crystals, our DFT code and VASP agreed within 0.05 eV on a centre and 1 point on a share nine times in ten, but another choice of orbitals often changes a share by 10 to 60% of itself, and typically moves a centre by 0.1 eV, or by 0.3 for an early metal's d and 0.7 for a metal's p."}, "notes": ["Our DFT code projects the states on free atoms' orbitals, made orthogonal by Löwdin's method, and our own script averages over energy, so counts and shares are approximate.", "A shell's centre is the mean energy of the middle 80% of its filled states, over all its element's atoms, and its marks are the means around their 10% and 90% points. Its count includes its share of the bonds, so a formally empty shell has one too.", "Energies are from the Fermi level, and states are counted down to −12 eV, or −17 for P 3p. A shell may have gaps between its marks, so its centre is a mean and needn't be a level. Weight in a distant band can pull a mark far out, and the centre too.", "Densities of states are of both spins, and are converged to about 5%, except beside narrow peaks and in dips. Those at the Fermi level are averaged over about 0.1 eV, so beside a steep edge they take in its tail.", "The rest of the states lies in shells that aren't named, such as most elements' outer s, or in no orbital, as between the atoms. Most metals' empty p shells aren't projected on, so their neighbours' counts and shares take in part of that weight."], "structure": {"cell": {"a": 3.468, "b": 8.011, "c": 6.631}, "sites": [["Ni", "8f", 0, 0.1467, 0.0575], ["Rh", "4c", 0, 0.4426, 0.25], ["P", "4c", 0, 0.7372, 0.25]], "relaxed_in": "r²SCAN", "starting_structure": "a calculated one from the Alexandria database"}, "values": {"filled_shells": {"Ni 3d": {"electrons_per_atom": 8.8, "centre_eV": -2.11, "lower_mark_eV": -4.3, "upper_mark_eV": -0.6}, "Rh 4d": {"electrons_per_atom": 8.3, "centre_eV": -2.66, "lower_mark_eV": -5.6, "upper_mark_eV": -0.6}, "P 3p": {"electrons_per_atom": 3.6, "centre_eV": -6.06, "lower_mark_eV": -7.8, "upper_mark_eV": -2.7}}, "states_at_the_fermi_level_per_eV_per_atom": 0.64, "mean_states_per_eV_per_atom_in_ranges_from_the_fermi_level": {"−1.5 to 0 eV": 1.57, "−0.3 to 0 eV": 0.95, "0 to 0.3 eV": 0.58, "0 to 1.5 eV": 0.38}, "shares_at_the_fermi_level_percent": {"Ni 3d": 50, "Rh 4d": 30, "P 3p": 9, "the rest": 11}, "states_at_the_fermi_level_per_eV_per_atom_of_its_element": {"Ni 3d": 0.64, "Rh 4d": 0.77, "P 3p": 0.24}}, "ground_state": {"method": "r²SCAN", "program": "our DFT code", "energy_above_hull_meV_per_atom": 49, "magnetic_order": "none"}, "notes_on_the_results": {"notes": ["Within 1.5 eV of the Fermi level the density of states, per eV and atom and averaged over about 0.1 eV, is highest (2.20) at −1.20 eV. It stays above half of that from −2.03 to −0.23 eV, which reaches beyond those 1.5 eV. Within 1.5 eV of the Fermi level it is lowest (0.28) at +0.90 eV."]}, "run_times": {"this_property": ["Our DFT code, r²SCAN single point with density of states (8 atoms, 726 k-points, 4,410-point k-mesh for the density of states): 26 s on 16 vCPUs (AMD EPYC)."]}}